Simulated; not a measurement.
{"series": "N going under Mo(110)", "what_changes": "the coverage", "about": "These values are gathered from the members' own records, and the series may have further members that aren't given here. A pair of members is compared in the methods that have both. The methods disagree on it if two put it in opposite orders, each by more than any stated margin, and it's otherwise too close to tell if one is within that margin. Signs are counted likewise. A percentage is null where the mean size is within the margin. Agreement between methods doesn't show that they're right.", "quantities": [{"quantity": "the shallow state's energy over that on the face, in eV", "methods_and_checks": ["Plane-wave PAW DFT in VASP 6.6.1, with its usual datasets at 450 eV. rev-vdW-DF2 made the structures, from the proposals of the learned potential PET-MAD. RPBE, BEEF-vdW and r²SCAN+rVV10 are single points on those, with all lengths scaled to each one's own lattice. The face is an ideal one, in a small cell with no other defect, and energies are electronic unless they say otherwise. The shallow zone is the first 2 to 3 Å under the face, and the deep one the next as many. The values are for one atom going under, while any others stay on the face. Our check against measurements, mostly quoted ones, had only lone atoms in pure metals, with no halogen and only two on a lattice site. It added the interstitials' zero-point energies. For the deepest H's energy against the enthalpy of solution in the bulk, in 14 cases (H), rev-vdW-DF2 was off by a mean 0.11 eV (24% of their mean size), and by 21% in the changes between them, which met our mark. The first figure is 42% in RPBE, 52% in BEEF-vdW and 23% in r²SCAN+rVV10. For the face's state against the deepest, beside the enthalpy of segregation, in 15 cases (C, S, Si and H), rev-vdW-DF2 was off by a mean 0.29 eV (23% of their mean size), and by 56% in the changes between them, which missed our mark. The first figure is 25% in RPBE, 25% in BEEF-vdW and 30% in r²SCAN+rVV10. Those on a lattice site were off by 0.70 eV (50%) and 0.75 eV (79%), against measurements that we had marked beforehand as weak. For the barriers against measured ones, most of which are of diffusion in the bulk and were set beside the inner hop's, in 15 cases (C, H, N and O), rev-vdW-DF2 was off by a mean 0.24 eV (18% of their mean size), and by 34% in the changes between them, which missed our mark. The first figure is 17% in RPBE, 19% in BEEF-vdW and 19% in r²SCAN+rVV10."], "members": [{"member": "1.8 on each nm²", "rev-vdW-DF2": 1.66, "RPBE": 1.87, "BEEF-vdW": 1.83, "r²SCAN+rVV10": 1.77}, {"member": "5.3 on each nm²", "rev-vdW-DF2": 1.31, "RPBE": 1.55, "BEEF-vdW": 1.5, "r²SCAN+rVV10": 1.45}, {"member": "10.7 on each nm²", "note": "The deep state has a whole plane of the film shifted sideways by 0.3 Å, so its energy may depend on the slab's size.", "RPBE": -0.1}]}, {"quantity": "the deep state's energy over that on the face, in eV", "methods_and_checks": ["Plane-wave PAW DFT in VASP 6.6.1, with its usual datasets at 450 eV. rev-vdW-DF2 made the structures, from the proposals of the learned potential PET-MAD. RPBE, BEEF-vdW and r²SCAN+rVV10 are single points on those, with all lengths scaled to each one's own lattice. The face is an ideal one, in a small cell with no other defect, and energies are electronic unless they say otherwise. The shallow zone is the first 2 to 3 Å under the face, and the deep one the next as many. The values are for one atom going under, while any others stay on the face. Our check against measurements, mostly quoted ones, had only lone atoms in pure metals, with no halogen and only two on a lattice site. It added the interstitials' zero-point energies. For the deepest H's energy against the enthalpy of solution in the bulk, in 14 cases (H), rev-vdW-DF2 was off by a mean 0.11 eV (24% of their mean size), and by 21% in the changes between them, which met our mark. The first figure is 42% in RPBE, 52% in BEEF-vdW and 23% in r²SCAN+rVV10. For the face's state against the deepest, beside the enthalpy of segregation, in 15 cases (C, S, Si and H), rev-vdW-DF2 was off by a mean 0.29 eV (23% of their mean size), and by 56% in the changes between them, which missed our mark. The first figure is 25% in RPBE, 25% in BEEF-vdW and 30% in r²SCAN+rVV10. Those on a lattice site were off by 0.70 eV (50%) and 0.75 eV (79%), against measurements that we had marked beforehand as weak. For the barriers against measured ones, most of which are of diffusion in the bulk and were set beside the inner hop's, in 15 cases (C, H, N and O), rev-vdW-DF2 was off by a mean 0.24 eV (18% of their mean size), and by 34% in the changes between them, which missed our mark. The first figure is 17% in RPBE, 19% in BEEF-vdW and 19% in r²SCAN+rVV10."], "members": [{"member": "1.8 on each nm²", "rev-vdW-DF2": 2.08, "RPBE": 2.27, "BEEF-vdW": 2.24, "r²SCAN+rVV10": 2.25}, {"member": "5.3 on each nm²", "rev-vdW-DF2": 1.53, "RPBE": 1.78, "BEEF-vdW": 1.74, "r²SCAN+rVV10": 1.71}, {"member": "10.7 on each nm²", "note": "The deep state has a whole plane of the film shifted sideways by 0.3 Å, so its energy may depend on the slab's size."}]}, {"quantity": "the barrier from the face to the shallow state, in eV", "methods_and_checks": ["Plane-wave PAW DFT in VASP 6.6.1, with its usual datasets at 450 eV. rev-vdW-DF2 made the structures, from the proposals of the learned potential PET-MAD. RPBE, BEEF-vdW and r²SCAN+rVV10 are single points on those, with all lengths scaled to each one's own lattice. The face is an ideal one, in a small cell with no other defect, and energies are electronic unless they say otherwise. The shallow zone is the first 2 to 3 Å under the face, and the deep one the next as many. The values are for one atom going under, while any others stay on the face. Our check against measurements, mostly quoted ones, had only lone atoms in pure metals, with no halogen and only two on a lattice site. It added the interstitials' zero-point energies. For the deepest H's energy against the enthalpy of solution in the bulk, in 14 cases (H), rev-vdW-DF2 was off by a mean 0.11 eV (24% of their mean size), and by 21% in the changes between them, which met our mark. The first figure is 42% in RPBE, 52% in BEEF-vdW and 23% in r²SCAN+rVV10. For the face's state against the deepest, beside the enthalpy of segregation, in 15 cases (C, S, Si and H), rev-vdW-DF2 was off by a mean 0.29 eV (23% of their mean size), and by 56% in the changes between them, which missed our mark. The first figure is 25% in RPBE, 25% in BEEF-vdW and 30% in r²SCAN+rVV10. Those on a lattice site were off by 0.70 eV (50%) and 0.75 eV (79%), against measurements that we had marked beforehand as weak. For the barriers against measured ones, most of which are of diffusion in the bulk and were set beside the inner hop's, in 15 cases (C, H, N and O), rev-vdW-DF2 was off by a mean 0.24 eV (18% of their mean size), and by 34% in the changes between them, which missed our mark. The first figure is 17% in RPBE, 19% in BEEF-vdW and 19% in r²SCAN+rVV10."], "members": [{"member": "1.8 on each nm²", "rev-vdW-DF2": 1.97, "RPBE": 2.1, "BEEF-vdW": 2.08, "r²SCAN+rVV10": 2.14}, {"member": "5.3 on each nm²", "rev-vdW-DF2": 2.1, "RPBE": 2.33, "BEEF-vdW": 2.27, "r²SCAN+rVV10": 2.31}], "agreement": {"margin": 0.05, "all methods": {"on_each_member's_sign": {"agree": 2, "disagree": 0}, "on_each_pair's_order": {"agree": 1, "disagree": 0}}, "RPBE against rev-vdW-DF2": {"on_each_member's_sign": {"agree": 2, "disagree": 0}, "on_each_pair's_order": {"agree": 1, "disagree": 0}, "mean_difference": 0.18, "mean_absolute_difference_as_percent_of_the_mean_size": 8.8, "mean_absolute_difference_in_changes_between_members_as_percent_of_their_mean_size": 76.9}, "BEEF-vdW against rev-vdW-DF2": {"on_each_member's_sign": {"agree": 2, "disagree": 0}, "on_each_pair's_order": {"agree": 1, "disagree": 0}, "mean_difference": 0.14, "mean_absolute_difference_as_percent_of_the_mean_size": 6.9, "mean_absolute_difference_in_changes_between_members_as_percent_of_their_mean_size": 46.2}, "r²SCAN+rVV10 against rev-vdW-DF2": {"on_each_member's_sign": {"agree": 2, "disagree": 0}, "on_each_pair's_order": {"agree": 1, "disagree": 0}, "mean_difference": 0.19, "mean_absolute_difference_as_percent_of_the_mean_size": 9.3, "mean_absolute_difference_in_changes_between_members_as_percent_of_their_mean_size": 30.8}}}, {"quantity": "the barrier from the shallow state to the deep state, in eV", "methods_and_checks": ["Plane-wave PAW DFT in VASP 6.6.1, with its usual datasets at 450 eV. rev-vdW-DF2 made the structures, from the proposals of the learned potential PET-MAD. RPBE, BEEF-vdW and r²SCAN+rVV10 are single points on those, with all lengths scaled to each one's own lattice. The face is an ideal one, in a small cell with no other defect, and energies are electronic unless they say otherwise. The shallow zone is the first 2 to 3 Å under the face, and the deep one the next as many. The values are for one atom going under, while any others stay on the face. Our check against measurements, mostly quoted ones, had only lone atoms in pure metals, with no halogen and only two on a lattice site. It added the interstitials' zero-point energies. For the deepest H's energy against the enthalpy of solution in the bulk, in 14 cases (H), rev-vdW-DF2 was off by a mean 0.11 eV (24% of their mean size), and by 21% in the changes between them, which met our mark. The first figure is 42% in RPBE, 52% in BEEF-vdW and 23% in r²SCAN+rVV10. For the face's state against the deepest, beside the enthalpy of segregation, in 15 cases (C, S, Si and H), rev-vdW-DF2 was off by a mean 0.29 eV (23% of their mean size), and by 56% in the changes between them, which missed our mark. The first figure is 25% in RPBE, 25% in BEEF-vdW and 30% in r²SCAN+rVV10. Those on a lattice site were off by 0.70 eV (50%) and 0.75 eV (79%), against measurements that we had marked beforehand as weak. For the barriers against measured ones, most of which are of diffusion in the bulk and were set beside the inner hop's, in 15 cases (C, H, N and O), rev-vdW-DF2 was off by a mean 0.24 eV (18% of their mean size), and by 34% in the changes between them, which missed our mark. The first figure is 17% in RPBE, 19% in BEEF-vdW and 19% in r²SCAN+rVV10."], "members": [{"member": "1.8 on each nm²", "rev-vdW-DF2": 1.54, "RPBE": 1.46, "BEEF-vdW": 1.47, "r²SCAN+rVV10": 1.72}, {"member": "5.3 on each nm²", "rev-vdW-DF2": 1.51, "RPBE": 1.45, "BEEF-vdW": 1.48, "r²SCAN+rVV10": 1.66}, {"member": "10.7 on each nm²", "note": "The deep state has a whole plane of the film shifted sideways by 0.3 Å, so its energy may depend on the slab's size.", "rev-vdW-DF2": 1.82, "RPBE": 1.69, "BEEF-vdW": 1.74, "r²SCAN+rVV10": 1.91}], "agreement": {"margin": 0.05, "all methods": {"on_each_member's_sign": {"agree": 3, "disagree": 0}, "on_each_pair's_order": {"agree": 2, "disagree": 0, "too_close_to_tell": 1}}, "RPBE against rev-vdW-DF2": {"on_each_member's_sign": {"agree": 3, "disagree": 0}, "on_each_pair's_order": {"agree": 2, "disagree": 0, "too_close_to_tell": 1}, "mean_difference": -0.09, "mean_absolute_difference_as_percent_of_the_mean_size": 5.5, "mean_absolute_difference_in_changes_between_members_as_percent_of_their_mean_size": 22.6}, "BEEF-vdW against rev-vdW-DF2": {"on_each_member's_sign": {"agree": 3, "disagree": 0}, "on_each_pair's_order": {"agree": 2, "disagree": 0, "too_close_to_tell": 1}, "mean_difference": -0.06, "mean_absolute_difference_as_percent_of_the_mean_size": 3.7, "mean_absolute_difference_in_changes_between_members_as_percent_of_their_mean_size": 16.1}, "r²SCAN+rVV10 against rev-vdW-DF2": {"on_each_member's_sign": {"agree": 3, "disagree": 0}, "on_each_pair's_order": {"agree": 2, "disagree": 0, "too_close_to_tell": 1}, "mean_difference": 0.14, "mean_absolute_difference_as_percent_of_the_mean_size": 8.6, "mean_absolute_difference_in_changes_between_members_as_percent_of_their_mean_size": 29.0}}}]}